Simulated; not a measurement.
{"formula": "Ce3Ni2Si8", "space_group": "Cmmm", "property": "magnetic moments under pressure", "method": {"name": "r²SCAN, from cells of slightly less and more volume with the shape and atoms relaxed, at 0 K", "program": "dft", "known_error": "In our tests of r²SCAN on three strongly magnetic metals, the net moment's fall with pressure was within 12% of the measured one in two of them, but three times too small in YFe₂, and in 29 crystals whose d ln m/d ln V was 1 or more, another meta-GGA found no magnetic order in half, and typically differed by a factor of two in the rest."}, "notes": ["The remaining notes are on the crystal's structure and ground state.", "r²SCAN leaves the 4f electron of trivalent Ce at the Fermi level, which can make an insulator a metal. A partly filled 4f shell has several states in r²SCAN, and a calculation can end in one that is up to 0.1 eV per atom above the lowest.", "r²SCAN can give a metal moments that are too large, or that the real one lacks, and can choose the wrong order."], "caution": "Some of these results are doubtful; see the notes after them.", "structure": {"cell": {"a": 4.16, "b": 25.699, "c": 4.246}, "sites": [["Ce", "2a", 0, 0, 0], ["Ce", "4j", 0, 0.3134, 0.5], ["Ni", "4i", 0, 0.1321, 0], ["Si", "4i", 0, 0.2237, 0], ["Si", "4i", 0, 0.4053, 0], ["Si", "4j", 0, 0.0957, 0.5], ["Si", "4j", 0, 0.4539, 0.5]], "relaxed_in": "r²SCAN", "starting_structure": "a measured one from the Crystallography Open Database"}, "values": {"log_moment_slope_with_log_volume": null, "hydrostatic_bulk_modulus_GPa": null}, "ground_state": {"method": "r²SCAN", "program": "dft", "energy_above_hull_meV_per_atom": 55, "magnetic_order": "antiferromagnetic"}, "notes_on_the_results": {"notes": ["Under pressure the cell's shape doesn't follow smoothly, so the numbers that follow may be far off, and don't count as results. With 2% less and more volume (steps of 0.02 in ln V), and the shape and atoms relaxed, in the same magnetic order, the pressure changes by +2.03 and −1.92 GPa, which is a bulk modulus of 98.9 GPa. Each 1% of volume changes a by 0.38%, b by 0.26% and c by 0.36%. The integral of the spin density's size, which is 0.23 μB per atom, changes by −3.10% when squeezed and by +2.60% when stretched, but some spins turn over, so no slope is given.", "Its elastic constants didn't settle whether the structure is mechanically stable, and these results are for it with its symmetry kept."]}, "run_times": {"this_property": ["r²SCAN relaxation in a fixed cell, with its SCF unconverged, 7 runs (26 atoms, 240 k-points, spin-polarised): 8.8 to 13 min each on 16 vCPUs (AMD EPYC), summing to 72 min.", "r²SCAN relaxation in a fixed cell, 8 runs (26 atoms, 240 k-points, spin-polarised): from 37 min (5 steps) to 75 min (7 steps) on 32 vCPUs (AMD EPYC), summing to 6.8 h.", "r²SCAN relaxation in a fixed cell, stopped by an error (26 atoms, 240 k-points, spin-polarised): 14 min on 16 vCPUs (AMD EPYC).", "Together these used 239 vCPU-hours."]}}